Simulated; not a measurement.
{"formula": "TmIrSn", "space_group": "P-62m", "property": "surface energy and work function", "of": {"face": "(1 1 -2 1)", "terminations": ["2 Ir, with 2 Tm at 0.26 Å beneath it as cut", "IrSn, with Tm at 0.48 Å beneath it as cut"]}, "method": {"name": "r²SCAN on a slab", "program": "our DFT code", "known_error": "In our r²SCAN tests, work functions were 0.2 eV too low on average and up to 0.7 (37 faces of 16 crystals), and five elements' mean surface energies within 21% of measurement; compounds' are untested."}, "notes": ["The surface stress is rough: in our test on one face of a metal, it went from 0.8 to 1.9 N/m with the mesh and the thickness.", "The slab's two sides differ, so its energy and stress are their means, and any pair of numbers is in the order of the terminations.", "The slab is bare and stoichiometric. A learned potential (PET-OMat) chose its cut and starting positions, from which r²SCAN relaxed it, with its middle held. A reconstruction may have been missed, and no other thickness was tried.", "The values leave out spin–orbit coupling.", "The remaining notes are on the crystal's structure and ground state.", "Tm is calculated as trivalent, with its 4f electrons held in the core, so their moment and levels are left out. Its PAW file is pslibrary's, regenerated with an added f projector that was set by agreement with VASP.", "The ground state's values with spin–orbit coupling are our DFT code's without it, plus the changes that VASP finds in r²SCAN, since our DFT code can't add it with our PAW files that hold 4f electrons in the core."], "caution": "The crystal's structure or ground state is in some doubt; see the notes after the results.", "structure": {"cell": {"a": 7.446, "c": 3.827}, "sites": [["Tm", "3f", 0.4037, 0, 0], ["Ir", "1a", 0, 0, 0], ["Ir", "2d", "1/3", "2/3", 0.5], ["Sn", "3g", 0.737, 0, 0.5]], "relaxed_in": "r²SCAN", "starting_structure": "a calculated one from the Materials Project", "slab": {"atoms": 36, "thickness_A": 10.7, "surface_cell": {"a": 8.37, "b": 8.37, "gamma": 100.8}}}, "values": {"mean_surface_energy_J_per_m2": 1.29, "work_function_eV": [3.98, 4.25], "mean_tensile_surface_stress_averaged_over_directions_N_per_m": 1.7, "outer_atoms_move_out_from_slab_middle_A": [{"Ir": -0.29}, {"Sn": 0.13, "Ir": -0.17}]}, "ground_state": {"method": "r²SCAN", "program": "our DFT code", "energy_above_hull_meV_per_atom": 0, "magnetic_order_without_4f_moments": "none"}, "notes_on_the_results": {"notes": ["The cut breaks 13.1 Tm–Sn (3.13 to 3.26 Å), 10.2 Tm–Ir (2.97 to 3.01 Å) and 7.3 Ir–Sn (2.74 to 2.78 Å) bonds per nm², for the two new faces together.", "The remaining notes are on the crystal's structure and ground state.", "Learned potentials relaxed some other structures of this formula and put them higher, and DFT didn't calculate them, so one may still be lower."]}, "run_times": {"this_property": ["The learned potential PET-OMat, first guess at the structure, which DFT may not use (9 atoms): 12 s on 4 vCPUs (Intel Xeon).", "The learned potential PET-OMat, screening and relaxations of candidate slabs, 3 runs (at most 112 atoms): from 20 s (1 face) to 2.4 min (11 faces) on 16 vCPUs (Intel Xeon), summing to 3.3 min.", "Our DFT code, r²SCAN relaxation in a fixed cell, 3 runs (cell with vacuum): from 38 s (18 atoms, 50 k-points, 6 steps) to 85 s (36 atoms, 25 k-points, 6 steps) on 16 vCPUs, summing to 3.1 min.", "Our DFT code, r²SCAN single point, 3 runs (cell with vacuum): from 30 s (18 atoms, 120 k-points) to 70 s (36 atoms, 49 k-points) on 16 vCPUs (AMD EPYC), summing to 2.3 min.", "Our DFT code, r²SCAN single point, 3 runs (9 atoms): from 35 s (1,088 k-points) to 2.2 min (1,225 k-points) on 4 vCPUs (AMD EPYC), summing to 4.9 min.", "Together these used 2.6 vCPU-hours.", "These runs were for 3 cuts of its faces together."]}}